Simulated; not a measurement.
{"conductor": "Ir (fcc)", "boundary": "Σ7 (321)[-111] symmetric tilt boundary", "disorientation_deg": 38.2, "guest": "Si", "series": ["The resistance that guests add to the Σ7 (321)[-111] symmetric tilt boundary of Ir (fcc)", "The resistance that Si adds to conductors' grain boundaries"], "method": "Landauer transmission at zero bias between two semi-infinite perfect crystals, from plane-wave PAW DFT in our DFT code, in r²SCAN, PBEsol, LAK (the meta-GGA of Lebeda, Aschebrock and Kümmel) and PBEsol+SOC (with spin–orbit coupling), all on one structure. The junction's potential comes from a slab of 94 atoms, with about 15 Å or more of each crystal, k-points that span 38 Å or more, a Gaussian smearing of 0.1 eV and no search for lower electronic states. Each crystal's potential comes from a bulk run of its own. The plane waves fade out smoothly around 570 eV in r²SCAN, 330 eV in PBEsol, 570 eV in LAK and 330 eV in PBEsol+SOC. The conductance per area, G, is averaged over the electrons' energies at 300 K, with the atoms at rest, and is summed over 532 inequivalent k-points in r²SCAN, which the program refined. With G₁ and G₂ the perfect crystals' ballistic conductances, the specific resistance is 1/G − (1/G₁ + 1/G₂)/2, a formula that takes the arriving electrons' directions to be randomised. 1 fΩ m² is 10⁻¹⁵ Ω m². Those sizes and methods are of the cell with 3.62 guests per nm². The clean boundary has the same cutoffs, in its own repeat.", "structure_found_by": "The clean boundary is flat, ordered and at 0 K. 1,725 trials on interatomic potentials, ranked by the learned potential PET-MAD, proposed its forms. r²SCAN relaxed the best in a periodic bicrystal, whose boundaries are about 13 Å apart, and this is the lowest that ended soundly, or the simplest that ties with it. It was then set between two perfect crystals at r²SCAN's lattice, which were held at the offset of that bicrystal's grains, and r²SCAN relaxed the 19 Å between them again, in a slab with about 7 Å or more of each. At 1.21 guests per nm², a learned potential proposed the guest's sites, r²SCAN relaxed 7 of them, and the lowest sound one was taken. Each denser cell starts from that site in a smaller repeat, with no new search, so it needn't be the lowest form at its coverage, and whether it would form wasn't calculated. Every cell was relaxed as a bicrystal with guests at one of its two boundaries, whose grains could part and slide, and then between perfect crystals as the clean one was. The guests are an ordered array, and not a random one. The dilute guest had no moment over 0.1 μB, so no cell has spin.", "tests": "On 15 ordered grain boundaries in 11 conductors, 25 Å of each crystal in the slab changed the resistance by at most 0.5%. Relaxing a region about 10 Å thicker around each of those boundaries changed its resistance by at most 2%. As a second code, SIESTA with TBtrans repeated 200 of our smaller ordered boundaries in PBEsol, on the same structures and by the same formula. Of those, 95 had a guest, and 183 were drawn at random. It gave no result on 2 more. Our DFT code's whole resistance differed from SIESTA's by a median 1.3%, and by at most 20%. In seven null tests, in which the guest was the host's own atom in a shaken supercell, the resistance came within 1.5% of the clean boundary's, and our margin for a real change is twice that. Without the refined run, what the guests add in the main method moved by a median 0.2% of the clean boundary's resistance, and by at most 3%, in 51 cells of 19 cases. A null test at copper's coherent twin was then 3.6% off, so without that run the margin is 7% at a boundary that reflects under a tenth.", "lab_check": "We found no usable measurement of what a known amount of an impurity adds to a boundary's resistance. On elemental metals' clean boundaries this method missed its lab check, as in earlier studies, since real polycrystals resisted up to several times as much.", "the_dilute_site": {"about": "In r²SCAN, PBEsol and RPBE, on r²SCAN's structures, scaled to each method's lattice, at a fixed length and at 0 K. A negative energy favours the boundary over the guest's lowest site in the bulk. In 20 tests, twice the area moved such an energy by about 0.04 eV on average (3 to 6% of the mean size), and by 0.2 eV at most. The lab check above isn't of these energies.", "sort": "in place of Ir", "distance_from_the_boundary's_plane_A": 0.5, "segregation_energy_eV": {"r²SCAN": -0.91, "PBEsol": -0.96, "RPBE": -0.9}}, "by_coverage": [{"guests_per_nm2": 1.21, "guests'_spacing_along_their_rows_and_between_those_A": [8.6, 9.6], "doubts": ["Some of these results are doubtful; see the notes after them."], "results": {"r²SCAN": {"specific_resistance_fOhm_m2": 0.701, "conductance_per_fOhm_m2": 0.8335, "perfect_crystal's_ballistic_conductance_per_fOhm_m2": 2.0, "percent_of_channels_reflected": 58.4, "program's_estimate_of_the_k_sum's_error_in_the_conductance_percent": 0.9}, "PBEsol": {"specific_resistance_fOhm_m2": 0.675, "conductance_per_fOhm_m2": 0.8546, "perfect_crystal's_ballistic_conductance_per_fOhm_m2": 2.02, "percent_of_channels_reflected": 57.7, "program's_estimate_of_the_k_sum's_error_in_the_conductance_percent": 0.9}, "LAK": {"specific_resistance_fOhm_m2": 0.748, "conductance_per_fOhm_m2": 0.7969, "perfect_crystal's_ballistic_conductance_per_fOhm_m2": 1.97, "percent_of_channels_reflected": 59.6, "program's_estimate_of_the_k_sum's_error_in_the_conductance_percent": 0.9}, "PBEsol+SOC": {"specific_resistance_fOhm_m2": 0.707, "conductance_per_fOhm_m2": 0.813, "perfect_crystal's_ballistic_conductance_per_fOhm_m2": 1.91, "percent_of_channels_reflected": 57.5, "program's_estimate_of_the_k_sum's_error_in_the_conductance_percent": 0.9}}, "clean_boundary's_specific_resistance_fOhm_m2": {"r²SCAN": 0.755, "PBEsol": 0.724, "LAK": 0.816, "PBEsol+SOC": 0.743}, "added_resistance_fOhm_m2": {"r²SCAN": -0.054, "PBEsol": -0.048, "LAK": -0.069, "PBEsol+SOC": -0.036}, "added_as_percent_of_the_clean": {"r²SCAN": -7, "PBEsol": -7, "LAK": -8, "PBEsol+SOC": -5}, "agreement": "All 4 methods with a value have it lower the resistance, by 5% to 8%.", "in_r²SCAN": {"guest's_neighbours_within_1.25_times_its_shortest_bonds_A": {"Ir": [2.41, 2.46, 2.47, 2.48, 2.57, 2.57, 2.66, 2.72, 2.83]}, "widening_over_the_clean_boundary_A": -0.03, "grains'_slide_from_the_start_A": 0.06, "largest_change_in_a_distance_under_3.5_A_from_the_start_A": 0.03, "guest's_Bader_charge_e": 1.26}, "notes_on_the_results": {"doubts": ["In r²SCAN and PBEsol and LAK and PBEsol+SOC this cell or the clean one lacks the second, refined self-consistent run, so their difference is less sure."]}}, {"guests_per_nm2": 3.62, "guests'_spacing_along_their_rows_and_between_those_A": [4.7, 5.9], "doubts": ["Some of these results are doubtful; see the notes after them."], "results": {"r²SCAN": {"specific_resistance_fOhm_m2": 0.685, "conductance_per_fOhm_m2": 0.8443, "perfect_crystal's_ballistic_conductance_per_fOhm_m2": 2.0, "percent_of_channels_reflected": 57.9, "program's_estimate_of_the_k_sum's_error_in_the_conductance_percent": 0.9}, "PBEsol": {"specific_resistance_fOhm_m2": 0.664, "conductance_per_fOhm_m2": 0.8623, "perfect_crystal's_ballistic_conductance_per_fOhm_m2": 2.02, "percent_of_channels_reflected": 57.3, "program's_estimate_of_the_k_sum's_error_in_the_conductance_percent": 0.9}, "LAK": {"specific_resistance_fOhm_m2": 0.723, "conductance_per_fOhm_m2": 0.8132, "perfect_crystal's_ballistic_conductance_per_fOhm_m2": 1.97, "percent_of_channels_reflected": 58.8, "program's_estimate_of_the_k_sum's_error_in_the_conductance_percent": 0.9}, "PBEsol+SOC": {"specific_resistance_fOhm_m2": 0.718, "conductance_per_fOhm_m2": 0.8056, "perfect_crystal's_ballistic_conductance_per_fOhm_m2": 1.91, "percent_of_channels_reflected": 57.8, "program's_estimate_of_the_k_sum's_error_in_the_conductance_percent": 0.9}}, "clean_boundary's_specific_resistance_fOhm_m2": {"r²SCAN": 0.755, "PBEsol": 0.724, "LAK": 0.816, "PBEsol+SOC": 0.743}, "added_resistance_fOhm_m2": {"r²SCAN": -0.07, "PBEsol": -0.06, "LAK": -0.093, "PBEsol+SOC": -0.025}, "added_as_percent_of_the_clean": {"r²SCAN": -9, "PBEsol": -8, "LAK": -11, "PBEsol+SOC": -3}, "agreement": "All 4 methods with a value have it lower the resistance, by 3% to 11%.", "in_r²SCAN": {"guest's_neighbours_within_1.25_times_its_shortest_bonds_A": {"Ir": [2.34, 2.37, 2.42, 2.46, 2.49, 2.5, 2.64, 2.82]}, "widening_over_the_clean_boundary_A": -0.1, "grains'_slide_from_the_start_A": 0.85, "largest_change_in_a_distance_under_3.5_A_from_the_start_A": 0.72, "guest's_Bader_charge_e": 1.57}, "notes_on_the_results": {"doubts": ["From its start at the searched site the grains slid by 0.8 Å, and neighbours' distances changed by up to 0.7 Å. So the boundary has changed its form, and the added resistance includes that.", "The methods differ by more than twofold on what the guest adds, so its size is unsettled.", "In r²SCAN and PBEsol and LAK and PBEsol+SOC this cell or the clean one lacks the second, refined self-consistent run, so their difference is less sure."]}}], "the_boundary": {"about": "In r²SCAN, for the clean boundary in the periodic bicrystal. A bond joins atoms within 3.28 Å. An atom is disturbed if its neighbours lie, as a root mean square, over a tenth of the shortest bond from their places in either grain.", "lattice_constants_A": [3.845, 3.845, 3.845], "energy_J_m2": 1.521, "excess_volume_A3_per_A2": 0.28, "repeat's_area_A2": 27.7, "the_boundary's_plane_is": "a glide plane", "disturbed_atoms_per_nm2": 36.2, "net_bonds_missing_per_nm2": 28.9, "shortest_distances_A": {"bicrystal": {"Ir–Ir": 2.52}, "bulk": {"Ir–Ir": 2.72}}}, "structure_at_3.62_guests_per_nm2": {"guest's_place_among_the_atoms_between_counted_from_0": 17, "repeat_in_the_plane_A": [[4.4398, 4.1531, 0.0], [-2.2199, 4.1531, 0.0]], "lower_crystal": {"fills_the_heights_below_A": 3.226, "vectors_A": [[-2.2199, 4.1531, 0.0], [-4.4398, -4.1531, 0.0], [0.0, -2.6698, 0.5138]], "atoms_A": [["Ir", -0.558, 5.497, 6.052]]}, "atoms_between_A": [["Ir", 1.658, 2.24, 3.486], ["Ir", -0.568, 3.724, 4.002], ["Ir", -0.567, 1.052, 4.503], ["Ir", 1.652, 6.689, 5.034], ["Ir", 1.65, 4.025, 5.524], ["Ir", -0.566, 5.503, 6.061], ["Ir", -0.558, 2.832, 6.569], ["Ir", 3.88, 4.325, 7.061], ["Ir", 1.665, 5.795, 7.602], ["Ir", 1.668, 3.127, 8.088], ["Ir", -0.562, 4.596, 8.629], ["Ir", -0.576, 1.928, 9.132], ["Ir", 1.653, 7.596, 9.678], ["Ir", 1.656, 4.898, 10.159], ["Ir", 1.63, 2.188, 10.574], ["Ir", -0.416, 3.735, 11.369], ["Ir", 3.821, 5.184, 11.83], ["Si", 1.889, 6.712, 11.86], ["Ir", 1.351, 2.256, 13.041], ["Ir", 1.334, 4.867, 13.33], ["Ir", 3.576, 3.453, 13.957], ["Ir", -0.848, 1.944, 14.454], ["Ir", -0.843, 4.616, 14.972], ["Ir", 1.347, 3.135, 15.516], ["Ir", 1.375, 5.808, 15.982], ["Ir", 3.578, 4.335, 16.524], ["Ir", -0.857, 2.85, 17.023], ["Ir", 1.353, 1.368, 17.542], ["Ir", 1.352, 4.043, 18.074], ["Ir", 1.361, 6.71, 18.541], ["Ir", 3.57, 5.224, 19.093], ["Ir", -0.869, 3.75, 19.595], ["Ir", 1.352, 2.256, 20.103], ["Ir", 1.357, 4.93, 20.628], ["Ir", 3.568, 3.443, 21.13], ["Ir", -0.864, 1.963, 21.654]], "upper_crystal": {"fills_the_heights_above_A": 21.907, "vectors_A": [[2.2199, -4.1531, 0.0], [4.4398, 4.1531, 0.0], [0.0, 2.6698, 0.5138]], "atoms_A": [["Ir", 3.577, 5.221, 19.081]]}}, "run_times": ["r²SCAN relaxation between two leads, in our DFT code (64 atoms): 19 s on one H200.", "r²SCAN relaxation of a bicrystal and its third vector, in our DFT code, 2 runs (144 atoms): 160 to 523 s each on 32 vCPUs (AMD EPYC 9755).", "r²SCAN relaxation between two leads, in our DFT code, 2 runs (64 to 192 atoms): 299 to 2,278 s each on 32 vCPUs (AMD EPYC 9755).", "r²SCAN transmission in our DFT code, 2 runs (94 to 282 atoms): 93 to 508 s each on one H100.", "PBEsol transmission in our DFT code, 2 runs (94 to 282 atoms): 65 to 360 s each on one H100.", "LAK transmission in our DFT code (282 atoms): 509 s on one H100.", "PBEsol+SOC transmission in our DFT code, 3 runs (94 to 282 atoms): 226 to 3,509 s each on one H100.", "r²SCAN transmission in our DFT code (94 atoms): 1,528 s on 32 vCPUs (AMD EPYC 9755).", "PBEsol transmission in our DFT code (94 atoms): 1,118 s on 32 vCPUs (AMD EPYC 9755).", "LAK transmission in our DFT code, 2 runs (94 atoms): 661 to 933 s each on 32 vCPUs (AMD EPYC).", "r²SCAN relaxation of a bicrystal and its third vector, in our DFT code, 2 runs (48 atoms): 71 to 222 s each on 16 vCPUs (AMD EPYC, Intel Xeon 6975P-C)."]}